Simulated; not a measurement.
{"formula": "BP", "space_group": "F-43m", "property": "point defect", "of": {"defect": "S on P's site"}, "method": {"name": "r²SCAN supercell at one k-point, searched from several starting structures in PBEsol, corrected for its size, and set against HSE06's band edges, with the energies of the states that are stable or nearly so from a larger supercell of 128 atoms", "program": "VASP 6.6.1, with our DFT code for the band edges and the permittivity, and pydefect 0.10.1 for the correction", "known_error": "Twenty donors' levels were 0.15 eV from measured ones on average, but the seven deeper than 0.1 eV were 0.4 off and the worst 1.4; formation energies were 0.5 eV off for Schottky and Frenkel pairs, nearly all in halides, and a like calculation of neutral oxygen vacancies was 0.8 eV off; those tests had no larger supercell."}, "notes": ["Charges from +1 to −1 were calculated, in a supercell of 54 atoms whose images lie 9.6 Å apart. There, at one mean-value k-point, away from Γ, VASP relaxed eight defect structures with PBEsol, and then, with r²SCAN, the best at each charge that the defect held. A relaxation stops, often at its first step in the second functional, once it is predicted to gain under 4 meV more in the first or 8 meV in the second, and that gain is counted. One that runs out of steps may have up to 50 meV left. The size correction (after Kumagai and Oba) uses a static permittivity of 8.8.", "A DX centre isn't ruled out, since the search has missed that deep state of charge −1 in other such donors. Only the nearest neighbours are listed, so longer bonds may be left out.", "The remaining notes are on the crystal's structure and ground state.", "The gap in r²SCAN is typically 20 to 30% too narrow, by our tests."], "caution": "Some of these results are doubtful; see the notes after them.", "values": {"host_band_gap_eV": 1.96, "stable_charges": [1, 0], "further_charges_may_be_stable": true, "transition_levels": [{"charges": "+1/0", "above_valence_band_eV": 1.91, "below_conduction_band_eV": 0.05, "kind": "shallow donor"}], "formation_energy_with_fermi_level_at_valence_band_top_eV": {"+1": 0.22, "0": 2.13}, "formation_energy_with_fermi_level_in_mid_gap_eV": 1.2, "growth_for_these_energies": {"favours_the_defect": "most", "chemical_potentials_from_elements_at_0_K_eV": {"S": -0.7, "P": -0.71}, "in_equilibrium_with": ["solid BS from our own calculations"]}}, "structure": {"cell": {"a": 4.537}, "sites": [["B", "4a", 0, 0, 0], ["P", "4c", 0.25, 0.25, 0.25]], "relaxed_in": "r²SCAN", "starting_structure": "a measured one from the Crystallography Open Database"}, "ground_state": {"method": "r²SCAN", "program": "our DFT code", "energy_above_hull_meV_per_atom": 0, "magnetic_order": "none"}, "notes_on_the_results": {"notes": ["Aligned by the mean electrostatic potential, HSE06's valence-band top lies 0.39 eV below r²SCAN's, and its conduction-band bottom 0.13 eV above r²SCAN's, whose gap is 1.44 eV with the supercell's settings. Unless it is said below, a deep level stays put while those edges move, so its depth changes by that edge's shift.", "With r²SCAN, VASP also relaxed the states that are stable or nearly so in a larger supercell, of 128 atoms whose images lie 12.8 Å apart, and corrected them likewise. That changed their energies by −0.01 eV at +1 and −0.07 eV at 0. The results include those changes, while the structures and any other state's energy are the first cell's. Counting from the valence-band top, the first cell alone gave (+1/0) shallow, about 0.055 eV from the conduction-band bottom by a hydrogen-like model.", "The level (+1/0) is shallow: no deeper state of its electron was found by a search that began in PBEsol, and a hydrogen-like model with a calculated band mass of 0.31 free-electron masses binds it by roughly 0.055 eV.", "At a charge of +1, it has 4 B at 1.99 Å, where P had 4 B at 1.96 Å.", "With the Fermi level at the valence-band top, the formation energy is 4.92 eV at a charge of −1. By these runs that charge is never stable, and in a larger cell the defect may not keep it."]}, "run_times": {"this_property": ["Our DFT code, r²SCAN single point (2 atoms, 7×7×7 k-mesh): 2 s on 4 vCPUs (AMD EPYC).", "Our DFT code, HSE06 single point with band energies (2 atoms, 9×9×9 k-mesh, bands at 3 k-points): 10 s on 16 vCPUs (AMD EPYC).", "Our DFT code, r²SCAN single point with band energies (2 atoms, 9×9×9 k-mesh, bands at 4 k-points): 2 s on 4 vCPUs (AMD EPYC).", "Our DFT code, r²SCAN DFPT Γ-point phonons, permittivity and Born charges with their ground state (2 atoms, 7×7×7 k-mesh, 7×7×7 k-mesh for the density and further k-points of its own for the field's response): 4 s on 4 vCPUs (AMD EPYC).", "pydefect, finite-size charge corrections, 9 runs: 2 s each on 4 vCPUs (AMD EPYC), summing to 18 s.", "Its runs, timed or not, include those on the perfect crystal, and any on an element, but not those behind its hull of competing phases."]}}